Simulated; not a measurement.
{"formula": "Na4ScU3N8", "space_group": "R-3m", "property": "Bader charges", "method": {"name": "r²SCAN, with Bader's analysis of the density", "program": "our DFT code", "known_error": "In our tests on over 100 crystals, our DFT code's and VASP's mean charges of an element differed by 0.01 e in the median, and by about 0.3 e at most, in perchlorates, where our DFT code's match a calculation with all the electrons."}, "notes": ["Sites are numbered by element in the order of the structure's list, and are given only where an element's atoms differ by 0.05 e or more.", "A range is over the atoms of one site, which the magnetic order or its distortion makes unlike.", "A Bader charge is not an oxidation state: in a salt it's usually smaller, and in an alloy it also counts how the atoms share the space.", "Our own script averages the atoms' charges, and gives any maximum of the density on a bond between two like atoms of a non-metal or metalloid to those atoms.", "The values leave out spin–orbit coupling.", "The remaining notes are on the crystal's structure and ground state.", "A partly filled 5f shell has several states in r²SCAN, and a calculation can end in one that is up to 0.1 eV per atom above the lowest, with another gap and another ranking of the magnetic orders. In our tests against measurement, r²SCAN bound U₂N₃ too strongly, by 0.12 to 0.15 eV per atom, though it had UN's formation energy right.", "The ground state's moments on uranium are the spins alone, without the orbital moments that spin–orbit coupling brings. The real moments on uranium, and their order, may be quite different, or they may vanish.", "r²SCAN puts the filled 5f levels of uranium too high and the empty ones too low, so the real gap may be much wider than r²SCAN's.", "The ground state's two gaps alone don't show whether spin–orbit coupling has inverted the bands.", "With spin–orbit coupling a gap in r²SCAN is usually too narrow, unless the bands are inverted, so it needn't be nearer the real one than the gap without.", "r²SCAN can choose the wrong magnetic order, or give one to a crystal that really has none."], "caution": "The crystal's structure or ground state is in some doubt; see the notes after the results.", "structure": {"cell": {"a": 6.865, "c": 16.791}, "sites": [["Na", "3a", 0, 0, 0], ["Na", "9e", 0.5, 0, 0], ["Sc", "3b", 0, 0, 0.5], ["U", "9d", 0.5, 0, 0.5], ["N", "6c", 0, 0, 0.2297], ["N", "18h", 0.1603, 0.8397, 0.1055]], "relaxed_in": "r²SCAN", "starting_structure": "a calculated one from the Alexandria database"}, "values": {"mean_charges_e": {"Na": 0.84, "Sc": 1.93, "U": 2.43, "N": -1.58}, "charges_of_unlike_sites_e": {"U": {"from": 2.36, "to": 2.47}}, "mean_basin_volumes_Å3": {"Na": 8.9, "Sc": 9.7, "U": 15.9, "N": 16.9}}, "ground_state": {"method": "r²SCAN", "program": "our DFT code", "energy_above_hull_meV_per_atom": 13, "magnetic_order": "antiferromagnetic"}, "notes_on_the_results": {"notes": ["The remaining notes are on the crystal's structure and ground state.", "In its magnetic order, a distortion strains the crystal by up to 0.9% and shifts atoms by up to 0.05 Å, which is averaged out in the structure that is given."]}, "run_times": {"this_property": ["Our DFT code, r²SCAN single point with Bader charges (32 atoms, 96 k-points, spin-polarised): 37 s on 16 vCPUs (AMD EPYC)."]}}